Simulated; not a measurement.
{"formula": "K2NaTlO3", "space_group": "P2_1/c", "property": "surface energy and band edges", "of": {"face": "(0 1 0)", "termination": "K, with K at 0.16 Å and NaTlO at 0.28 Å beneath it as cut"}, "method": {"name": "r²SCAN on a slab, with HSE06 for the band edges that are marked so", "program": "dft", "known_error": "In our tests on ten faces, ionisation energies were on average 0.4 eV off in HSE06 and 0.8 in r²SCAN, and up to 1.1 and 1.7 too low (MgO), and seven faces' affinities 0.3 and 0.4 eV off on average, and up to 0.9 and 1.2; the surface energy is untested."}, "notes": ["The band edges are the crystal's own, and leave out the face's states in the gap.", "The cut breaks 10.6 K–O (2.80 to 2.94 Å), 2.7 Na–O (2.27 Å) and 2.7 Tl–O (2.11 Å) bonds per nm², for the two new faces together.", "The slab is bare and stoichiometric. A learned potential (PET-OMat) chose its cut and starting positions, from which r²SCAN relaxed it, with its middle held. A reconstruction may have been missed.", "The remaining notes are on the crystal's structure and ground state.", "The gap in r²SCAN is typically 20 to 30% too narrow, by our tests."], "caution": "Some of these results are doubtful; see the notes after them.", "values": {"surface_energy_J_per_m2": 0.73, "ionisation_energy_eV": 4.11, "electron_affinity_eV": 2.39, "ionisation_energy_hse06_eV": 4.73, "electron_affinity_hse06_eV": 2.06, "gap_at_face_eV": 0.58, "filled_surface_states_above_valence_top_eV": 1.14, "tensile_surface_stress_averaged_over_directions_N_per_m": 0.0, "outer_atoms_move_out_from_slab_middle_A": {"K": -0.27}}, "structure": {"cell": {"a": 6.304, "b": 6.947, "c": 12.024, "beta": 96.18}, "sites": [["K", "4e", 0.0709, 0.1423, 0.1395], ["K", "4e", 0.4252, 0.6647, 0.8589], ["Na", "4e", 0.3602, 0.1236, 0.9126], ["Tl", "4e", 0.1443, 0.6296, 0.0928], ["O", "4e", 0.2022, 0.1016, 0.4648], ["O", "4e", 0.2415, 0.0063, 0.7454], ["O", "4e", 0.2778, 0.6191, 0.5312]], "relaxed_in": "r²SCAN", "starting_structure": "a calculated one from the Materials Project", "slab": {"atoms": 84, "thickness_A": 20.8, "surface_cell": {"a": 6.3, "b": 12.02, "gamma": 83.8}}}, "ground_state": {"method": "r²SCAN", "program": "dft", "energy_above_hull_meV_per_atom": 1, "magnetic_order": "none"}, "notes_on_the_results": {"notes": ["Relaxing moves K atoms by up to 1.0 Å, so the values are of a face that has rearranged, and may no longer end as it was cut.", "The values leave out spin–orbit coupling, which takes the crystal's gap from 1.72 to 1.72 eV, and can move both band edges.", "Another cut of this face, which the learned potential puts about as low or lower, wasn't calculated to the end or failed a check."]}, "run_times": {"this_property": ["The learned potential PET-OMat, first guess at the structure, which DFT may not use (28 atoms): 11 s on 4 vCPUs (AMD EPYC).", "The learned potential PET-OMat, screening and relaxations of candidate slabs, 3 runs (at most 128 atoms): from 64 s (1 face) to 8.3 min (13 faces) on 16 vCPUs (Intel Xeon), summing to 11 min.", "r²SCAN relaxation in a fixed cell, 9 runs (cell with vacuum): from 14 s (28 atoms, 9 k-points, 6 steps) to 82 s (84 atoms, 8 k-points, 6 steps) on 16 vCPUs (AMD EPYC), summing to 5.8 min.", "r²SCAN single point, 11 runs: from 10 s (28 atoms, 36 k-points) to 72 s (84 atoms, 15 k-points, cell with vacuum) on 16 vCPUs (AMD EPYC), summing to 4.8 min.", "r²SCAN single point, 6 runs: from 14 s (28 atoms, 4 k-points, cell with vacuum) to 42 s (28 atoms, 12 k-points, cell with vacuum) on 4 vCPUs (AMD EPYC), summing to 2.5 min.", "r²SCAN single point with band energies, 4 runs (cell with vacuum): from 39 s (56 atoms, 12 k-points, bands at 16 k-points) to 2.3 min (84 atoms, 15 k-points, bands at 17 k-points) on 16 vCPUs (AMD EPYC), summing to 4.7 min.", "r²SCAN single point with band energies, 2 runs (28 atoms, bands at 1 k-point): 16 s (18 k-points) and 19 s (24 k-points) on 4 vCPUs (AMD EPYC).", "HSE06 single point with band energies (28 atoms, 24 k-points, bands at 2 k-points): 30 s on 32 vCPUs (AMD EPYC).", "HSE06 single point, 4 runs (cell with vacuum): from 21 s (28 atoms, 4 k-points) to 2.1 min (56 atoms, 6 k-points) on 16 vCPUs (AMD EPYC), summing to 3.6 min.", "Together these used 8.6 vCPU-hours.", "These runs were for 5 cuts of its faces together."]}}